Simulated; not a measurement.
{"formula": "TaVIrPt", "space_group": "Pmmm", "property": "magnetic ground state among collinear orders", "method": {"name": "r²SCAN", "program": "dft", "known_error": "On metals of V to Ni other than oxides and halides in our tests, it told rightly whether a magnet has a net moment or is an antiferromagnet in 82 of 96, made strong magnets' net moments 14% too large on average, and gave moments to 13 of 22 that have no magnetic order. Its competing phases and elements may have used any of our builds. Put on one zero, their energies agreed within 0.13 meV per atom in nine of ten, but about one magnetic run in fifty ended in another state."}, "notes": ["The moments are spins alone, and a site's is that within a sphere whose radius is about 0.4 of its atom's shortest bond.", "The values with spin–orbit coupling rest on a further run, with no atom moved and the spins started along c. All the others leave it out.", "Plain r²SCAN's moments in the antiferromagnetic metals that we tested were about right where the measured ones are large, but 1 to 2 μB too high where those are about 2 μB or less. Plain r²SCAN also gives moments, small or large, to many metals that have no magnetic order."], "caution": "Some of these results are doubtful; see the notes after them.", "structure": {"cell": {"a": 3.902, "b": 3.88, "c": 3.975}, "sites": [["Ta", "1a", 0, 0, 0], ["V", "1d", 0.5, 0, 0.5], ["Ir", "1f", 0.5, 0.5, 0], ["Pt", "1g", 0, 0.5, 0.5]], "relaxed_in": "r²SCAN", "starting_structure": "a calculated one from the Alexandria database"}, "values": {"magnetic_order": "antiferromagnetic", "kind_of_order_is_decided_in_this_method": true, "net_moment_μB_per_formula_unit": 0.0, "site_moments_μB": {"V": [1.35, -1.35]}, "with_spin_orbit": {"sizes_of_spin_moments_μB": {"V": 1.37}}, "without_it_on_the_same_k_points": {"sizes_of_spin_moments_μB": {"V": 1.36}}, "list_of_orders": [{"order": "spins opposed in half of the V–V pairs at 3.89 Å and all at 3.94 Å", "energy_meV_per_magnetic_atom": -47}, {"order": "the ground state's order (spins opposed in all of the V–V pairs at 3.89 Å and none at 3.94 Å)", "energy_meV_per_magnetic_atom": -47}, {"order": "spins opposed in 3/4 of the V–V pairs at 3.89 Å and none at 3.94 Å", "energy_meV_per_magnetic_atom": -45}, {"order": "spins opposed in none of the V–V pairs at 3.89 Å and all at 3.94 Å", "energy_meV_per_magnetic_atom": -39}, {"order": "no moments", "energy_meV_per_magnetic_atom": 0}]}, "ground_state": {"method": "r²SCAN", "program": "dft", "energy_above_hull_meV_per_atom": 25}, "notes_on_the_results": {"notes": ["By their coarse meshes of k-points, the list's energies can be several meV off.", "Spins are opposed in all of the V–V pairs at 3.88 Å and in all at 3.90 Å. The spins form alternating (110) layers, 2.8 Å apart. Only some starts reach its moments, and DFT often gives such a metal moments that the real one lacks, so this one's may not be real.", "This is the lowest state found from 12 collinear starts. The list's distances and energies, per V, are from rougher runs with fewer k-points, on the structure relaxed from parallel spins. With the two compared states relaxed and with the full k-points, this state lies 56 meV per V below the state without moments. The order that is lowest in the list ends 2.3 meV per V above this one. The list leaves out further states, from −39 up."]}}